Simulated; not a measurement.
{"formula": "InAsS4", "space_group": "I-4", "property": "spin–orbit splittings at the band edges", "method": {"name": "r²SCAN with spin–orbit coupling", "program": "dft", "known_error": "In our tests on 11 semiconductors with no atom heavier than tellurium, r²SCAN's split-off energies were typically 5% under the measured ones (in Carrier and Wei, arXiv:cond-mat/0403409), while its gaps are usually too narrow, and its spin splittings have had only one test against measurement (Sakano et al., arXiv:1205.3005)."}, "notes": ["The bands, and so the gap, were made self-consistent with spin–orbit coupling, with no atom moved.", "Coordinates of k are in the reciprocal axes of the conventional cell.", "The remaining notes are on the crystal's structure and ground state.", "The gap in r²SCAN+rVV10 is typically 20 to 30% too narrow, by our tests."], "structure": {"cell": {"a": 5.703, "c": 9.33}, "sites": [["In", "2a", 0, 0, 0], ["As", "2c", 0, 0.5, 0.25], ["S", "8g", 0.2063, 0.2518, 0.3744]], "relaxed_in": "r²SCAN+rVV10", "starting_structure": "a calculated one from the Alexandria database"}, "values": {"r²SCAN_gap_without_the_coupling_eV": 2.16, "r²SCAN_gap_with_the_coupling_eV": 2.16, "valence_top_at": "zone-boundary point k = (0.5, 0.5, 0)", "conduction_bottom_at": "zone-boundary point k = (0, 0, 1)", "valence_spin_splitting_meV": 0, "valence_spin_splitting_coefficient_α_eV_Å": "under 0.05", "conduction_spin_splitting_meV": 0, "conduction_spin_splitting_coefficient_α_eV_Å": "under 0.05"}, "ground_state": {"method": "r²SCAN+rVV10", "program": "dft", "energy_above_hull_meV_per_atom": 84, "magnetic_order": "none"}, "notes_on_the_results": {"notes": ["Without the coupling, neither edge is a threefold level that lies clear of the other bands, so no split-off energy is given.", "Spins at the valence edge: the band's two branches lie within 1 meV of each other. Near the zone-boundary point k = (0.5, 0.5, 0) they have no splitting that is linear in k, or one with a coefficient under 0.05 eV Å.", "Spins at the conduction edge: the band's two branches lie within 1 meV of each other. Near the zone-boundary point k = (0, 0, 1) they have no splitting that is linear in k, or one with a coefficient under 0.05 eV Å."]}, "run_times": {"this_property": ["r²SCAN single point, 2 runs (6 atoms): 6 s (4×4×4 k-mesh) and 8 s (245 k-points) on 4 vCPUs.", "r²SCAN single point with band energies, 2 runs (6 atoms, 4×4×4 k-mesh): 6 s (bands at 18 k-points) and 12 s (bands at 81 k-points) on 4 vCPUs (Intel Xeon 6975P-C).", "r²SCAN+SOC single point with band energies (6 atoms, 4×4×4 k-mesh, with a search for the band edges over many further k-points): 8 s on 16 vCPUs (AMD EPYC).", "Together these used 4.3 vCPU-minutes."]}}